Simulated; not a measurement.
{"formula": "Lu5GaS9", "space_group": "P-1", "property": "point defect", "of": {"defect": "Mg on Lu's site", "site": ["Lu", "2i", 0.2486, 0.4896, 0.0101]}, "method": {"name": "HSE06 supercell at one k-point, with the atoms held where r²SCAN left them after a search in PBEsol, and corrected for its size", "program": "VASP 6.6.1, with our DFT code for the band gap and the permittivities, and pydefect 0.10.1 for the correction", "known_error": "Only two deep acceptors' levels were checked, which were 0.06 and 0.13 eV deeper than measured; it binds localised holes less deeply than our study in r²SCAN, by up to 2 eV in the widest gaps."}, "notes": ["Charges from +1 to −1 were calculated, in a supercell of 60 atoms whose images lie 11.4 Å apart. There, at one mean-value k-point, away from Γ, VASP relaxed eleven defect structures with PBEsol, and then, with r²SCAN, the best at each charge that the defect held. A relaxation stops, often at its first step in the second functional, once it is predicted to gain under 4 meV more in the first or 8 meV in the second, and that gain is counted. One that runs out of steps may have up to 50 meV left. The size correction (after Kumagai and Oba) uses a static permittivity of 12.2 to 13.5 by axis. Of three sites it is on the one that is lowest at a charge of −1, by 0.02 and 0.10 eV in PBEsol. Its other charges were started only there, and on another site its levels may differ. Of the five sites that Lu has, only three were calculated.", "This Mg has no valence electron left to give once the defect's charge is −1, so at +1 the further holes are on the host's atoms. Only the nearest neighbours are listed, so longer bonds may be left out.", "The remaining notes are on the crystal's structure and ground state.", "The gap in r²SCAN is typically 20 to 30% too narrow, by our tests."], "caution": "Some of these results are doubtful; see the notes after them.", "values": {"host_band_gap_eV": 2.76, "stable_charges": null, "transition_levels": [{"charges": "+1/-1", "above_valence_band_eV": null, "below_conduction_band_eV": null}]}, "structure": {"cell": {"a": 7.745, "b": 10.045, "c": 10.147, "alpha": 106.29, "beta": 100.27, "gamma": 101.86}, "sites": [["Lu", "2i", 0.0358, 0.1891, 0.4565], ["Lu", "2i", 0.1375, 0.8537, 0.2227], ["Lu", "2i", 0.2486, 0.4896, 0.0101], ["Lu", "2i", 0.3097, 0.8218, 0.8782], ["Lu", "2i", 0.361, 0.1575, 0.7668], ["Ga", "2i", 0.3772, 0.5978, 0.4747], ["S", "2i", 0.0484, 0.6678, 0.9572], ["S", "2i", 0.0869, 0.9819, 0.8147], ["S", "2i", 0.1396, 0.3217, 0.7359], ["S", "2i", 0.1884, 0.6634, 0.6097], ["S", "2i", 0.2324, 0.0038, 0.4942], ["S", "2i", 0.3258, 0.3508, 0.3996], ["S", "2i", 0.3493, 0.6766, 0.2794], ["S", "2i", 0.418, 0.9923, 0.1545], ["S", "2i", 0.4801, 0.3338, 0.0393]], "relaxed_in": "r²SCAN", "starting_structure": "a measured one from the Crystallography Open Database"}, "ground_state": {"method": "r²SCAN", "program": "our DFT code", "energy_above_hull_meV_per_atom": 0, "magnetic_order": "none"}, "notes_on_the_results": {"notes": ["VASP then ran HSE06 on three of the defect's structures and on the perfect cell, with the atoms held. Those are the states that were stable in r²SCAN or might become so, and the hybrid hasn't tested any other charge. The valence-band top is the perfect cell's highest level, moved by r²SCAN's step from its k-point to the true top, and the gap of 2.8 eV is HSE06's by our DFT code.", "As the Fermi level rises through the gap, the defect's charge seems to go from +1 to −1. (+1/−1) isn't settled: at a charge of 0, the study in r²SCAN, with self-interaction taken out, traps its hole, and the hybrid binds it less than that study does, and by under 0.6 eV if at all, on a structure from that study. Whatever that state's energy, the charges +1 and −1 cross 0.14 eV above the valence-band top and 2.62 eV below the conduction-band bottom, so the acceptor level is at least that deep. The charge of +1 may not be stable at all, since the state at a charge of 0 may lie lower.", "Counting from the valence-band top, the study from r²SCAN's energies, in the same gap, has (0/−1) at 0.32 eV. That study's energy at a charge of 0 isn't plain r²SCAN's, whose self-interaction tends to spread a carrier. The trapped hole's energy is taken from its orbital, as calculated in the same structure without that carrier.", "At a charge of −1, it has 6 S at 2.62 to 2.70 Å, where Lu had 6 S at 2.64 to 2.71 Å. At a charge of +1, it has 6 S at 2.46 to 2.75 Å, where Lu had 6 S at 2.64 to 2.71 Å, and lies 0.5 Å off the site, and one S atom has moved 0.9 Å towards the defect's site, and two S have formed a bond of 2.16 Å.", "With self-interaction taken out, the study in r²SCAN traps a hole 0.32 eV from the valence-band top, at a charge of 0. Methods can differ by half an eV or more on such a carrier, even on one structure.", "These further numbers aren't settled. A state at a charge of 0 isn't counted, since a carrier is bound less than in r²SCAN with its self-interaction taken out. If it is counted, then by HSE06's own states, at +1, 0 and −1, (0/−1) lies 0.01 eV inside the valence band. The energy of so spread a hole depends on the cell. At its one k-point, the perfect crystal's highest filled level lies 0.20 eV below the valence-band top, and the hole gains up to 0.09 eV by exchange with itself.", "No starting structure put a second hole into the first one's distortion, so a state with two may lie lower than any here, which would deepen its level or add one.", "HSE06 often makes so wide a gap too narrow, by a few tenths of an eV or, in the widest, by over 2 eV, so levels may lie further from one edge or both than is given, and one just inside the true gap may be missed."]}, "run_times": {"this_property": ["Our DFT code, r²SCAN single point (30 atoms, 12 k-points): 46 s on 4 vCPUs (Intel Xeon).", "Our DFT code, HSE06 single point (30 atoms, 12 k-points): 3.4 min on 32 vCPUs (Intel Xeon).", "Our DFT code, r²SCAN single point with band energies (30 atoms, 36 k-points, bands at 4 k-points): 12 s on 16 vCPUs (AMD EPYC).", "Our DFT code, r²SCAN DFPT Γ-point phonons, permittivity and Born charges with their ground state (30 atoms, 36 k-points, further k-points of its own for the field's response): 5.4 min on 16 vCPUs (AMD EPYC).", "pydefect, finite-size charge corrections, 20 runs: 2 to 4 s each on 4 vCPUs, summing to 49 s.", "Its runs, timed or not, include those on the perfect crystal, and the semilocal search for the defect's structures."]}}